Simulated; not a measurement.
{"formula": "CuGeTeO6", "space_group": "C2/c", "property": "infrared spectrum", "method": {"name": "r²SCAN, from the harmonic vibrations at Γ and the Born charges, with those charges from Berry phases, and with the electronic permittivity in HSE06", "program": "dft", "known_error": "In our tests of r²SCAN on 200 measured infrared and Raman lines of 41 crystals, half of the frequencies were within 1.6% and nine in ten within 7%, soft ones worst, but no intensity was compared with a measurement; none of those tests was on a magnet."}, "notes": ["In our tests HSE06's electronic permittivity was 5% below the measured one in MnO, and 7 to 25% below PBEsol+U's in four oxides.", "By symmetry, the optical modes are 11Ag + 13Bg, seen in Raman spectra alone; and 13Au + 14Bu, seen in infrared spectra alone.", "Only a few kinds of bond are examined in naming a mode's motion, so it may also stretch others.", "The lines are at their harmonic, transverse frequencies. Stability away from Γ wasn't calculated. Intensities are areas, averaged over directions and for a mole of the formula as it's written. A relative one has the largest as 100, and is null where symmetry forbids the line. Brackets give the direction of the field that is absorbed. Only the main shares of the kinetic energy are given.", "The values leave out spin–orbit coupling.", "The remaining notes are on the crystal's structure and ground state.", "r²SCAN can choose the wrong magnetic order, or give one to a crystal that really has none."], "caution": "Some of these results are doubtful; see the notes after them.", "structure": {"cell": {"a": 4.943, "b": 8.72, "c": 9.038, "beta": 91.68}, "sites": [["Cu", "4a", 0, 0, 0], ["Ge", "4e", 0, 0.3608, 0.25], ["Te", "4e", 0, 0.6926, 0.25], ["O", "8f", 0.1495, 0.4781, 0.8649], ["O", "8f", 0.182, 0.21, 0.361], ["O", "8f", 0.1826, 0.1509, 0.8696]], "relaxed_in": "r²SCAN", "starting_structure": "a calculated one from the Alexandria database"}, "values": {"infrared_active_lines": 27, "strongest_line_cm-1": 556, "its_intensity_km_per_mol": 1170, "total_intensity_km_per_mol": 5866, "highest_polar_longitudinal_frequency_cm-1": 764, "lines": [{"frequency_cm-1": 35, "symmetry": "Bg", "relative_intensity": null, "raman_active": true, "kinetic_energy": "Te 44%, O 33%, Ge 23%"}, {"frequency_cm-1": 78, "symmetry": "Ag", "relative_intensity": null, "raman_active": true, "kinetic_energy": "Te 43%, O 30%, Ge 27%"}, {"frequency_cm-1": 117, "symmetry": "Bu (⊥ b)", "relative_intensity": 3, "raman_active": false, "kinetic_energy": "Cu 93%"}, {"frequency_cm-1": 123, "symmetry": "Au (∥ b)", "relative_intensity": 2, "raman_active": false, "kinetic_energy": "Cu 90%"}, {"frequency_cm-1": 140, "symmetry": "Bg", "relative_intensity": null, "raman_active": true, "kinetic_energy": "Te 80%"}, {"frequency_cm-1": 157, "symmetry": "Bg", "relative_intensity": null, "raman_active": true, "kinetic_energy": "Ge 73%, O 23%"}, {"frequency_cm-1": 160, "symmetry": "Bu (⊥ b)", "relative_intensity": 1, "raman_active": false, "kinetic_energy": "Ge 55%, Te 40%"}, {"frequency_cm-1": 167, "symmetry": "Au (∥ b)", "relative_intensity": 3, "raman_active": false, "kinetic_energy": "Cu 91%"}, {"frequency_cm-1": 177, "symmetry": "Bu (⊥ b)", "relative_intensity": 10, "raman_active": false, "kinetic_energy": "Cu 78%"}, {"frequency_cm-1": 206, "symmetry": "Bu (⊥ b)", "relative_intensity": 9, "raman_active": false, "kinetic_energy": "Cu 75%, O 19%"}, {"frequency_cm-1": 229, "symmetry": "Au (∥ b)", "relative_intensity": 1, "raman_active": false, "kinetic_energy": "Cu 79%, O 17%"}, {"frequency_cm-1": 249, "symmetry": "Bu (⊥ b)", "relative_intensity": 0, "raman_active": false, "kinetic_energy": "O 93%"}, {"frequency_cm-1": 262, "symmetry": "Au (∥ b)", "relative_intensity": 0, "raman_active": false, "kinetic_energy": "O 78%"}, {"frequency_cm-1": 283, "symmetry": "Ag", "relative_intensity": null, "raman_active": true, "kinetic_energy": "O 88%"}, {"frequency_cm-1": 289, "symmetry": "Bg", "relative_intensity": null, "raman_active": true, "kinetic_energy": "O 91%"}, {"frequency_cm-1": 303, "symmetry": "Bu (⊥ b)", "relative_intensity": 0, "raman_active": false, "kinetic_energy": "O 71%, Ge 16%"}, {"frequency_cm-1": 321, "symmetry": "Bg", "relative_intensity": null, "raman_active": true, "kinetic_energy": "O 75%, Ge 19%"}, {"frequency_cm-1": 336, "symmetry": "Bu (⊥ b)", "relative_intensity": 49, "raman_active": false, "kinetic_energy": "O 48%, Ge 47%"}, {"frequency_cm-1": 343, "symmetry": "Au (∥ b)", "relative_intensity": 54, "raman_active": false, "kinetic_energy": "O 81%, Te 16%"}, {"frequency_cm-1": 345, "symmetry": "Bg", "relative_intensity": null, "raman_active": true, "kinetic_energy": "O 55%, Ge 43%"}, {"frequency_cm-1": 359, "symmetry": "Ag", "relative_intensity": null, "raman_active": true, "kinetic_energy": "Te 43%, O 38%, Ge 19%"}, {"frequency_cm-1": 360, "symmetry": "Au (∥ b)", "relative_intensity": 0, "raman_active": false, "kinetic_energy": "Ge 51%, Te 33%"}, {"frequency_cm-1": 360, "symmetry": "Bu (⊥ b)", "relative_intensity": 11, "raman_active": false, "kinetic_energy": "O 54%, Te 25%"}, {"frequency_cm-1": 366, "symmetry": "Ag", "relative_intensity": null, "raman_active": true, "kinetic_energy": "O 63%, Ge 37%"}, {"frequency_cm-1": 368, "symmetry": "Bg", "relative_intensity": null, "raman_active": true, "kinetic_energy": "O 63%, Te 29%"}, {"frequency_cm-1": 383, "symmetry": "Au (∥ b)", "relative_intensity": 0, "raman_active": false, "kinetic_energy": "O 99%"}, {"frequency_cm-1": 404, "symmetry": "Ag", "relative_intensity": null, "raman_active": true, "kinetic_energy": "O 99%"}, {"frequency_cm-1": 471, "symmetry": "Bg", "relative_intensity": null, "raman_active": true, "kinetic_energy": "O 93%", "motion": "stretches Ge–O"}, {"frequency_cm-1": 473, "symmetry": "Ag", "relative_intensity": null, "raman_active": true, "kinetic_energy": "O 97%", "motion": "stretches Ge–O"}, {"frequency_cm-1": 489, "symmetry": "Au (∥ b)", "relative_intensity": 27, "raman_active": false, "kinetic_energy": "O 94%", "motion": "stretches Ge–O"}, {"frequency_cm-1": 490, "symmetry": "Bu (⊥ b)", "relative_intensity": 17, "raman_active": false, "kinetic_energy": "O 95%", "motion": "stretches Ge–O"}, {"frequency_cm-1": 535, "symmetry": "Bg", "relative_intensity": null, "raman_active": true, "kinetic_energy": "O 94%", "motion": "stretches Ge–O and Te–O"}, {"frequency_cm-1": 538, "symmetry": "Bu (⊥ b)", "relative_intensity": 75, "raman_active": false, "kinetic_energy": "O 91%", "motion": "stretches Ge–O"}, {"frequency_cm-1": 549, "symmetry": "Au (∥ b)", "relative_intensity": 90, "raman_active": false, "kinetic_energy": "O 88%", "motion": "stretches Ge–O and Te–O"}, {"frequency_cm-1": 556, "symmetry": "Bu (⊥ b)", "relative_intensity": 100, "raman_active": false, "kinetic_energy": "O 74%, Ge 18%", "motion": "stretches Ge–O"}, {"frequency_cm-1": 567, "symmetry": "Bg", "relative_intensity": null, "raman_active": true, "kinetic_energy": "O 99%", "motion": "stretches Te–O"}, {"frequency_cm-1": 570, "symmetry": "Ag", "relative_intensity": null, "raman_active": true, "kinetic_energy": "O 90%", "motion": "stretches Ge–O and Te–O"}, {"frequency_cm-1": 597, "symmetry": "Bg", "relative_intensity": null, "raman_active": true, "kinetic_energy": "O 90%", "motion": "stretches Ge–O"}, {"frequency_cm-1": 601, "symmetry": "Bu (⊥ b)", "relative_intensity": 0, "raman_active": false, "kinetic_energy": "O 99%", "motion": "stretches Te–O"}, {"frequency_cm-1": 614, "symmetry": "Ag", "relative_intensity": null, "raman_active": true, "kinetic_energy": "O 99%", "motion": "stretches Te–O"}, {"frequency_cm-1": 620, "symmetry": "Au (∥ b)", "relative_intensity": 1, "raman_active": false, "kinetic_energy": "O 100%", "motion": "stretches Te–O"}, {"frequency_cm-1": 652, "symmetry": "Bu (⊥ b)", "relative_intensity": 31, "raman_active": false, "kinetic_energy": "O 92%", "motion": "stretches Te–O"}, {"frequency_cm-1": 663, "symmetry": "Au (∥ b)", "relative_intensity": 0, "raman_active": false, "kinetic_energy": "O 99%", "motion": "stretches Ge–O"}, {"frequency_cm-1": 663, "symmetry": "Ag", "relative_intensity": null, "raman_active": true, "kinetic_energy": "O 98%"}, {"frequency_cm-1": 674, "symmetry": "Ag", "relative_intensity": null, "raman_active": true, "kinetic_energy": "O 98%", "motion": "stretches Ge–O and Te–O"}, {"frequency_cm-1": 699, "symmetry": "Au (∥ b)", "relative_intensity": 1, "raman_active": false, "kinetic_energy": "O 98%", "motion": "stretches Te–O"}, {"frequency_cm-1": 703, "symmetry": "Ag", "relative_intensity": null, "raman_active": true, "kinetic_energy": "O 100%", "motion": "stretches Te–O"}, {"frequency_cm-1": 704, "symmetry": "Bg", "relative_intensity": null, "raman_active": true, "kinetic_energy": "O 90%", "motion": "stretches Te–O"}, {"frequency_cm-1": 706, "symmetry": "Au (∥ b)", "relative_intensity": 6, "raman_active": false, "kinetic_energy": "O 98%", "motion": "stretches Te–O"}, {"frequency_cm-1": 721, "symmetry": "Bu (⊥ b)", "relative_intensity": 8, "raman_active": false, "kinetic_energy": "O 93%", "motion": "stretches Te–O"}, {"frequency_cm-1": 727, "symmetry": "Bg", "relative_intensity": null, "raman_active": true, "kinetic_energy": "O 83%", "motion": "stretches Te–O"}]}, "ground_state": {"method": "r²SCAN", "program": "dft", "energy_above_hull_meV_per_atom": 36, "magnetic_order": "antiferromagnetic"}, "notes_on_the_results": {"notes": ["The second strongest line, at 549 cm⁻¹, is 90% as strong as the strongest, so a small error could make them change places.", "The Born charges, as means over directions and each element's atoms, are 2.43 for Cu, 3.93 for Ge, 5.06 for Te and −1.90 for O. A line's dipole needn't follow from the mean Born charges, since their principal values run from 1.90 to 2.73 for Cu, from 2.88 to 4.79 for Ge, from 3.99 to 5.97 for Te and from −2.57 to −1.09 for O.", "The remaining notes are on the crystal's structure and ground state.", "The crystal's relaxation began in space group P-31c with 18 atoms in the primitive cell, and didn't keep that symmetry.", "Without a U, the gap in r²SCAN of a compound with moments on an open d shell can be several times too narrow."]}, "run_times": {"this_property": ["r²SCAN finite-difference Γ-point phonons with their ground state (36 atoms, 60 k-points, spin-polarised): 29 min on 16 vCPUs (Intel Xeon).", "r²SCAN single point with Berry-phase polarisation, 28 runs (36 atoms, 160 k-points, spin-polarised): 59 s to 5.9 min each on 16 vCPUs, summing to 1.8 h.", "HSE06 single point (36 atoms, 24 k-points, spin-polarised): 63 s on 16 vCPUs (Intel Xeon).", "HSE06 DFPT permittivity and Born charges with their ground state (36 atoms, 24 k-points, further k-points of its own for the field's response, spin-polarised): 18 min on 32 vCPUs (Intel Xeon).", "Together these used 46 vCPU-hours."]}}